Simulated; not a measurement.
{"property": "binding energies and charge levels of a defect pair", "host": "β-Ga₂O₃", "formula": "Ga2O3", "space_group": "C2/m", "defect": "Al on a site of Ga next to N on a site of O", "symbol": "Al_Ga–N_O", "method": "The defects' values and the gaps are calculated by DFT, and not measured. The main ones are the hybrid HSE06's, with PBE0's and r²SCAN's beside them where those were obtained. The program is the DFT code, a plane-wave PAW code, at 420 eV, with one mean-value k-point in each supercell. In every functional the cell is held at r²SCAN's lattice, and the host's sites and the distances between them are r²SCAN's. At each charge r²SCAN relaxed many starts in the small cell (sites, bonds made or broken, spins and random moves), and the best of those in the main cell. HSE06 then relaxed the best few at the charges that might be stable, with further starts where a carrier might settle on one atom. PBE0, whose gap is wider, relaxed HSE06's lowest states again. Charged cells have Kumagai and Oba's correction (Phys. Rev. B 89, 195205), by our own code, with the static permittivity. Band edges are the perfect crystal's in the same functional, a hybrid's from a coarse mesh plus r²SCAN's change to a fine one, and they aren't shifted to the measured gap. As a check of the size, r²SCAN's lowest structures were relaxed again in the large cell. There is no spin–orbit coupling, dispersion term or vibrational energy. Each run's spin is collinear and fixed. Open shells with no net spin were tried only on dangling bonds in a covalent crystal, or where some moments had turned over by themselves. Holes on separate anions were mostly tried only with parallel spins, so their net spin is undecided.", "known_error": "Against 60 measured levels of pairs, most of them in Si and none a deep one in an oxide, this method's HSE06 missed by 0.09 eV on average and by at most 0.42, so close levels or spins may be in the wrong order, and 14 of the 60 came out metastable or at or beyond a band's edge. Against 18 measured binding energies HSE06 missed by 0.21 eV on average and by at most 0.74, nearly always binding too strongly. Other functionals' values weren't checked against measurements. Levels in wide-gap oxides and nitrides are probably less sure, since they move with the share of exact exchange. The large cell moved about 95% of r²SCAN's levels and bindings by 0.09 eV or less, though it tends to move a layered host's further. Searching 61 defects again, with three times the random moves, found a lower state in HSE06 for 5 of them, by 0.2 to 0.5 eV, and at 7 of 183 stable charges.", "definitions": "The two parts are nearest neighbours of their kinds of site, except where an atom has left its site and joins them, and an interstitial lies beside its partner or on an atom beside it. A binding energy is the separate parts' energy less the pair's, so it's positive where they attract. At a fixed charge the parts share it in the cheapest way that their counted states allow, which may leave a hole (h⁺) or an electron (e⁻) to the crystal. At a given Fermi level each has its own stable charge, and electrons come and go at that level. A neutral defect is the lowest of its neutral state and its charged ones with their carriers given to the crystal, at the band's edge or self-trapped. Each charge has the lowest sites, shape and spin that were found for it, so a level may join states on unlike sites. Levels are thermodynamic. Stable charges, structures and unlabelled values are HSE06's. A level at or just beyond an edge is of a localised state, and may lie inside the real gap, above all where HSE06's is too narrow. Another functional's values are for the same charges, from its own valence band, and may lie outside its own gap. They're left out where no such state was obtained in it, or its lowest isn't counted. A state isn't counted if a carrier has over 30% of its weight spread on the far half of the atoms, so shallow, hydrogen-like levels are missing, and such a donor or acceptor shows as charged across the gap. Nor is one in which the host breaks down at an extreme charge, by joining its anions with more holes than the parts bring or by further atoms leaving their sites, though most that have a milder charge's shape do count, as do most pairs with v_O at +2. Such states weren't searched in full. A state's energy is its cell's less the perfect cell's, with its electrons exchanged at the valence band's top and no reservoir for its atoms. Its nearest atoms are in Å from its middle. An atom's moment is the spin in its share of the cell, which can be a neighbour's dangling bond's. A small v is a vacancy.", "notes_with_values_in_HSE06_unless_they_name_another_method": ["Some of these results are doubtful; see the notes after them."], "band_gap_eV": {"HSE06": 4.18, "PBE0": 4.9, "r2SCAN": 3.03}, "binding_energies": {"at_fixed_charge": [{"reaction": "Al_Ga(0) + N_O(+4) + h⁺ → Al_Ga–N_O(+5)", "doubt": "Undecided, since in HSE06 it would move by -0.7 eV with the rearranged states that aren't counted.", "binding_eV": {"HSE06": 0.23}}, {"reaction": "Al_Ga(0) + N_O(+4) → Al_Ga–N_O(+4)", "binding_eV": {"HSE06": -0.14, "PBE0": -0.14, "r2SCAN": -0.06}}, {"reaction": "Al_Ga(0) + N_O(+3) → Al_Ga–N_O(+3)", "binding_eV": {"HSE06": -0.07, "PBE0": -0.07, "r2SCAN": -0.15, "r2SCAN_in_the_large_cell": -0.17}}, {"reaction": "Al_Ga(0) + N_O(+1) → Al_Ga–N_O(+1)", "binding_eV": {"HSE06": -0.08, "PBE0": -0.08, "r2SCAN": -0.08, "r2SCAN_in_the_large_cell": -0.09}}, {"reaction": "Al_Ga(0) + N_O(0) → Al_Ga–N_O(0)", "binding_eV": {"HSE06": -0.11, "PBE0": -0.11, "r2SCAN": -0.12, "r2SCAN_in_the_large_cell": -0.12}}, {"reaction": "Al_Ga(0) + N_O(-1) → Al_Ga–N_O(-1)", "binding_eV": {"HSE06": -0.17, "PBE0": -0.17, "r2SCAN": -0.17, "r2SCAN_in_the_large_cell": -0.17}}], "by_fermi_level_in_HSE06": [{"fermi_level": "the host's own trapped hole's", "reaction": "Al_Ga(0) + N_O(+4) → Al_Ga–N_O(+5) + e⁻", "doubt": "Undecided, since in HSE06 it would move by -0.7 eV with the rearranged states that aren't counted.", "binding_eV": {"HSE06": 0.23}}, {"fermi_level": "mid-gap", "reaction": "Al_Ga(0) + N_O(0) → Al_Ga–N_O(0)", "binding_eV": {"HSE06": -0.11}}, {"fermi_level": "the conduction band's bottom", "reaction": "Al_Ga(0) + N_O(-1) → Al_Ga–N_O(-1)", "binding_eV": {"HSE06": -0.17}}], "between_neutral_defects_in_HSE06": {"binding_eV": {"HSE06": -0.11}, "with_their_carriers_in_the_crystal": []}, "further_apart_in_r2SCAN": {"charge": -1, "about": "Some pairings beyond nearest neighbours, on the nearest pair's kinds of site, each relaxed once at its spin, with no search. A negative energy means that it's bound more strongly.", "pairings": [{"sites_apart_Å": 3.64, "energy_above_the_nearest_pair_eV": {"r2SCAN": -0.2}}]}}, "stable_charges_in_HSE06": [5, 4, 3, 1, 0, -1], "charge_transition_levels": [{"transition": "(+5/+4)", "above_valence_band_eV": {"HSE06": 0.61, "PBE0": 0.99, "r2SCAN": -0.36}, "below_conduction_band_in_HSE06_eV": 3.57}, {"transition": "(+4/+3)", "above_valence_band_eV": {"HSE06": 1.0, "PBE0": 1.39, "r2SCAN": 0.18}, "below_conduction_band_in_HSE06_eV": 3.19}, {"transition": "(+3/+1)", "above_valence_band_eV": {"HSE06": 1.05, "PBE0": 1.44, "r2SCAN": 0.08, "r2SCAN_in_the_large_cell": 0.08}, "below_conduction_band_in_HSE06_eV": 3.13}, {"transition": "(+1/0)", "above_valence_band_eV": {"HSE06": 1.64, "PBE0": 2.02, "r2SCAN": 0.58, "r2SCAN_in_the_large_cell": 0.6}, "below_conduction_band_in_HSE06_eV": 2.54}, {"transition": "(0/-1)", "above_valence_band_eV": {"HSE06": 2.53, "PBE0": 2.93, "r2SCAN": 1.77, "r2SCAN_in_the_large_cell": 1.77}, "below_conduction_band_in_HSE06_eV": 1.65}], "levels_of_metastable_charges_between": [{"transition": "(+3/+2)", "above_valence_band_eV": {"HSE06": 1.77, "r2SCAN": 0.64}, "below_conduction_band_in_HSE06_eV": 2.42}, {"transition": "(+2/+1)", "above_valence_band_eV": {"HSE06": 0.33, "r2SCAN": -0.49}, "below_conduction_band_in_HSE06_eV": 3.85}], "parts_alone": {"Al_Ga": {"stable_charges_in_HSE06": [0], "charge_transition_levels": []}, "N_O": {"stable_charges_in_HSE06": [4, 2, 1, 0, -1], "charge_transition_levels": [{"transition": "(+4/+2)", "above_valence_band_eV": {"HSE06": 0.97, "PBE0": 1.35, "r2SCAN": 0.0, "r2SCAN_in_the_large_cell": 0.0}, "below_conduction_band_in_HSE06_eV": 3.21}, {"transition": "(+2/+1)", "above_valence_band_eV": {"HSE06": 1.22, "PBE0": 1.61, "r2SCAN": 0.31, "r2SCAN_in_the_large_cell": 0.31}, "below_conduction_band_in_HSE06_eV": 2.96}, {"transition": "(+1/0)", "above_valence_band_eV": {"HSE06": 1.61, "PBE0": 1.99, "r2SCAN": 0.55, "r2SCAN_in_the_large_cell": 0.57}, "below_conduction_band_in_HSE06_eV": 2.58}, {"transition": "(0/-1)", "above_valence_band_eV": {"HSE06": 2.48, "PBE0": 2.87, "r2SCAN": 1.72, "r2SCAN_in_the_large_cell": 1.73}, "below_conduction_band_in_HSE06_eV": 1.71}], "levels_of_metastable_charges_between": [{"transition": "(+4/+3)", "above_valence_band_eV": {"HSE06": 1.07, "PBE0": 1.46, "r2SCAN": 0.09, "r2SCAN_in_the_large_cell": 0.08}, "below_conduction_band_in_HSE06_eV": 3.11}, {"transition": "(+3/+2)", "above_valence_band_eV": {"HSE06": 0.87, "PBE0": 1.25, "r2SCAN": -0.08, "r2SCAN_in_the_large_cell": -0.08}, "below_conduction_band_in_HSE06_eV": 3.31}]}}, "states": [{"method": "HSE06", "charge": 5, "stable_for_fermi_levels_eV": [0.0, 0.61], "net_spin_μB": 0, "structure": "One Al lies between the sites, with 5 O at 1.74 to 2.26 Å and 1 Ga at 2.56 Å. One N lies between the sites, with 2 O at 1.23 to 1.27 Å. A 4-fold site of Ga is empty, 1.33 Å from the Al and 1.63 Å from the N. A 4-fold site of O is empty, 3.17 Å from the Al and 1.91 Å from the N. The two empty sites are 1.87 Å apart. Those two atoms are 2.65 Å apart. Of the host's other atoms, these have drawn apart: Ga–O from 1.94 to 2.62 Å and Ga–O from 1.94 to 2.77 Å.", "energy_eV": {"HSE06": 3422.695}, "of_which_Kumagai_Oba_correction_eV": 3.216, "nearest_atoms": ["Al 1.56 -0.13 -0.69", "N -1.03 0.40 -0.55", "O -2.03 1.01 -0.93", "O -0.21 0.09 -1.47", "O 1.40 -1.57 0.27", "O 1.45 1.34 0.27", "O 3.42 -0.14 -0.61", "Ga -1.07 1.52 2.78", "O 2.07 -1.49 -2.41", "O 2.13 1.26 -2.44", "Ga -1.09 -1.84 2.84", "Ga -3.21 -0.35 0.81", "O -1.36 -0.13 3.70", "O -2.53 -1.60 -0.47", "O -2.94 1.26 1.85", "Ga 3.38 -0.14 -2.48", "O -2.96 -1.67 2.09"], "next_state_found": {"method": "HSE06", "higher_by_eV": {"HSE06": 0.21}, "net_spin_μB": 0, "structure": "One Al lies between the sites, with 4 O at 1.73 to 1.89 Å and 1 Ga at 2.60 Å. One N lies between the sites, with 2 O at 1.20 to 1.30 Å. One O lies between the sites, with 1 N at 1.20 Å, 2 O at 2.09 to 2.52 Å and 1 Ga at 2.23 Å. A 4-fold site of Ga is empty, 1.32 Å from the Al, 1.93 Å from the N and 1.60 Å from the O. A 3-fold site of O is empty, 4.32 Å from the Al, 1.78 Å from the N and 1.87 Å from the O. A 4-fold site of O is empty, 3.15 Å from the Al, 2.40 Å from the N and 1.24 Å from the O."}}, {"method": "HSE06", "charge": 4, "stable_for_fermi_levels_eV": [0.61, 1.0], "net_spin_μB": 1, "structure": "One N lies between the sites, with 2 O at 1.32 to 1.35 Å and 1 Ga at 2.17 Å. One Al lies on a 4-fold site of Ga, with 4 O at 1.71 to 1.90 Å. A 3-fold site of O is empty, 1.67 Å from the N and 3.67 Å from the Al. Those two atoms are 2.49 Å apart. Of the host's other atoms, these have drawn apart: Ga–O from 1.94 to 2.56 Å and O–Ga from 1.94 to 3.02 Å. Its largest moments, in μB, are 0.64 on N, 0.15 on O and 0.13 on O.", "energy_eV": {"HSE06": 3423.306}, "of_which_Kumagai_Oba_correction_eV": 2.11, "nearest_atoms": ["N -0.68 -0.17 -0.13", "Al 0.60 1.59 1.08", "O -1.99 -0.09 0.02", "O -0.17 1.00 -0.55", "O 1.48 3.07 1.04", "O 1.59 0.17 1.24", "O -0.79 1.58 2.16", "Ga 0.59 -1.33 1.19", "Ga 0.50 -3.16 -2.33", "Ga 0.60 0.16 -2.53", "O 0.66 -1.47 -3.50", "O -1.38 -2.82 -2.70", "O -0.85 -1.41 2.27"], "next_state_found": {"method": "HSE06", "higher_by_eV": {"HSE06": 0.14}, "net_spin_μB": 1, "structure": "One Al lies between the sites, with 4 O at 1.75 to 1.89 Å and 1 Ga at 2.60 Å. One N lies between the sites, with 2 O at 1.35 to 1.36 Å. A 4-fold site of Ga is empty, 1.26 Å from the Al and 1.58 Å from the N. A 4-fold site of O is empty, 3.11 Å from the Al and 1.85 Å from the N. The two empty sites are 1.87 Å apart. Those two atoms are 2.54 Å apart. Of the host's other atoms, these have drawn apart: Ga–O from 1.94 to 2.60 Å and Ga–O from 1.94 to 2.63 Å. Its largest moments, in μB, are 0.66 on N, 0.15 on O and 0.12 on O."}}, {"method": "HSE06", "charge": 3, "stable_for_fermi_levels_eV": [1.0, 1.05], "net_spin_μB": 0, "structure": "One N lies between the sites, with 2 O at 1.41 to 1.46 Å and 2 Ga at 2.02 to 2.16 Å. One Al lies on a 4-fold site of Ga, with 4 O at 1.72 to 1.81 Å. A 3-fold site of O is empty, 1.38 Å from the N and 3.67 Å from the Al. Those two atoms are 2.62 Å apart. Of the host's other atoms, these have drawn apart: Ga–O from 1.94 to 2.76 Å and O–Ga from 1.94 to 2.85 Å.", "energy_eV": {"HSE06": 3424.302}, "of_which_Kumagai_Oba_correction_eV": 1.147, "nearest_atoms": ["N -0.54 -0.24 -0.32", "Al 0.53 1.63 1.17", "O -1.92 -0.19 -0.01", "O -0.13 1.15 -0.45", "O 1.42 3.11 1.18", "O 1.54 0.23 1.41", "O -0.85 1.62 2.26", "Ga 0.48 -1.22 1.13", "Ga 0.39 0.14 -2.23", "Ga 0.41 -3.11 -2.24", "O 0.55 -1.43 -3.36", "O -1.50 0.15 -2.81"], "next_state_found": {"method": "HSE06", "higher_by_eV": {"HSE06": 0.55}, "net_spin_μB": 0, "structure": "One Al lies between the sites, with 4 O at 1.74 to 1.95 Å, 1 N at 1.99 Å and 1 Ga at 2.53 Å. One N lies between the sites, with 1 O at 1.20 Å, 1 Al at 1.99 Å and 1 Ga at 2.07 Å. A 4-fold site of Ga is empty, 1.39 Å from the Al and 1.06 Å from the N. A 3-fold site of O is empty, 2.14 Å from the Al and 1.03 Å from the N. The two empty sites are 1.84 Å apart. Those two atoms are 1.99 Å apart. Of the host's other atoms, these have drawn apart: O–Ga from 1.94 to 2.91 Å and Ga–O from 2.01 to 2.73 Å."}}, {"method": "HSE06", "charge": 2, "stable_for_fermi_levels_eV": null, "net_spin_μB": 1, "structure": "One Al lies on a 6-fold site of Ga, with 5 O at 1.81 to 1.99 Å. One N lies 0.77 Å from a 3-fold site of O, with 1 O at 1.37 Å and 2 Ga at 2.01 Å. Those two atoms are 2.48 Å apart. Its largest moments, in μB, are 0.68 on N and 0.16 on O.", "energy_eV": {"HSE06": 3426.07}, "of_which_Kumagai_Oba_correction_eV": 0.515}, {"method": "HSE06", "charge": 1, "stable_for_fermi_levels_eV": [1.05, 1.64], "net_spin_μB": 0, "structure": "One Al lies on a 6-fold site of Ga, with 5 O at 1.87 to 2.01 Å and 1 N at 2.04 Å. One N lies 0.60 Å from a 3-fold site of O, with 1 O at 1.52 Å, 2 Ga at 1.95 to 1.96 Å and 1 Al at 2.04 Å. Those two atoms are 2.04 Å apart.", "energy_eV": {"HSE06": 3426.404}, "of_which_Kumagai_Oba_correction_eV": 0.11, "nearest_atoms": ["Al 1.01 0.00 -0.09", "N -1.01 0.00 0.09", "O -1.37 0.00 1.57", "O 1.18 1.43 -1.28", "O 1.18 -1.43 -1.29", "O 2.83 0.00 0.48", "Ga -1.95 1.52 -0.71", "Ga -1.94 -1.52 -0.72", "O 0.86 -1.50 1.22", "O 0.86 1.50 1.23"], "next_state_found": {"method": "HSE06", "higher_by_eV": {"HSE06": 0.31}, "net_spin_μB": 0, "structure": "One Al lies on a 4-fold site of Ga, with 3 O at 1.76 to 1.78 Å and 1 N at 1.94 Å. One N lies 0.59 Å from a 3-fold site of O, with 1 O at 1.52 Å, 1 Al at 1.94 Å and 2 Ga at 1.96 to 2.05 Å. Those two atoms are 1.94 Å apart."}}, {"method": "HSE06", "charge": 0, "stable_for_fermi_levels_eV": [1.64, 2.53], "net_spin_μB": 1, "structure": "One Al lies on a 6-fold site of Ga, with 5 O at 1.89 to 2.02 Å and 1 N at 1.94 Å. One N lies on a 3-fold site of O, with 2 Ga at 1.88 Å and 1 Al at 1.94 Å. Those two atoms are 1.94 Å apart. Its largest moments, in μB, are 0.87 on N.", "energy_eV": {"HSE06": 3428.044}, "of_which_Kumagai_Oba_correction_eV": 0, "nearest_atoms": ["Al 0.96 0.00 0.16", "N -0.96 0.00 -0.16", "Ga -2.00 -1.53 -0.49", "Ga -2.00 1.53 -0.49", "O 1.24 1.47 -1.00", "O 1.25 -1.47 -1.00", "O 2.76 0.00 0.79", "O 0.75 -1.48 1.52", "O 0.75 1.48 1.52", "O -1.58 0.00 2.45"], "next_state_found": {"method": "HSE06", "higher_by_eV": {"HSE06": 0.24}, "net_spin_μB": 1, "structure": "One Al lies on a 4-fold site of Ga, with 3 O at 1.76 to 1.79 Å and 1 N at 1.86 Å. One N lies on a 3-fold site of O, with 1 Al at 1.86 Å and 2 Ga at 1.88 to 1.96 Å. Those two atoms are 1.86 Å apart. Its largest moments, in μB, are 0.87 on N."}}, {"method": "HSE06", "charge": -1, "stable_for_fermi_levels_eV": [2.53, 4.18], "net_spin_μB": 0, "structure": "One Al lies on a 6-fold site of Ga, with 5 O at 1.90 to 2.06 Å and 1 N at 1.96 Å. One N lies on a 4-fold site of O, with 3 Ga at 1.85 to 1.96 Å and 1 Al at 1.96 Å. Those two atoms are 1.96 Å apart.", "energy_eV": {"HSE06": 3430.577}, "of_which_Kumagai_Oba_correction_eV": 0.192, "nearest_atoms": ["Al 0.07 -0.72 -0.66", "N -0.07 0.72 0.66", "Ga -1.39 0.76 1.95", "O 0.43 0.68 -1.88", "O -1.80 -0.77 -1.03", "O 0.37 -2.22 -1.82", "Ga 1.70 0.76 1.41", "Ga 0.06 2.19 -0.64", "O 1.94 -0.85 -0.06", "O -0.11 -2.27 0.69"], "next_state_found": {"method": "HSE06", "higher_by_eV": {"HSE06": 0.05}, "net_spin_μB": 0, "structure": "One N lies on a 4-fold site of O, with 3 Ga at 1.84 to 1.96 Å and 1 Al at 1.93 Å. One Al lies on a 6-fold site of Ga, with 5 O at 1.90 to 2.05 Å and 1 N at 1.93 Å. Those two atoms are 1.93 Å apart."}}], "search": {"charges_tried": [-3, -2, -1, 0, 1, 2, 3, 4, 5, 6, 7], "r2SCAN_relaxations_in_the_small_cell": 597, "r2SCAN_relaxations_in_the_main_cell": 64, "HSE06_relaxations": 39}, "host_crystal": {"lattice": "relaxed in r²SCAN", "primitive_cell_Å": ["0.0000 3.0389 0.0000", "-1.3883 0.0000 5.6397", "6.1273 -1.5195 0.0024"], "atoms_Å": ["Ga 0.7000 0.0000 1.6630", "Ga 4.0390 1.5195 3.9792", "Ga 3.9246 0.0000 1.0480", "Ga 0.8144 1.5195 4.5941", "O 1.1667 0.0000 3.4363", "O 3.5723 1.5195 2.2059", "O 2.0360 0.0000 0.3591", "O 2.7030 1.5195 5.2830", "O 5.0319 0.0000 4.2674", "O -0.2929 1.5195 1.3748"], "static_permittivity_in_r2SCAN_xx_yy_zz": [10.2, 10.4, 12.2], "supercells": {"small": {"atoms": 80, "nearest_image_Å": 9.5}, "main": {"atoms": 170, "nearest_image_Å": 12.6, "matrix": [[-2, -2, -1], [-4, 1, 0], [1, -1, -2]], "k_point": [0.23, -0.188, -0.083]}, "large": {"atoms": 340, "nearest_image_Å": 16.3}}}, "notes_on_the_results": {"notes_with_values_in_HSE06_unless_they_name_another_method": ["Al_Ga–N_O(+5) has a charge correction of 3.2 eV, so its energy is less sure.", "Al_Ga–N_O(+5) fits a point charge poorly, so its correction may be off by 0.2 eV, by a rough estimate.", "Al_Ga–N_O(+4) has rearranged so that its parts' sites are 3.55 Å apart, against 1.83 Å for the nearest such sites, so its binding and levels aren't those of a plain pair on nearest sites. One on neighbouring sites was 0.14 eV higher.", "Al_Ga–N_O(+3) has rearranged so that its parts' sites are 3.55 Å apart, against 1.83 Å for the nearest such sites, so its binding and levels aren't those of a plain pair on nearest sites. One on neighbouring sites was 0.55 eV higher.", "Al_Ga–N_O(+4) has a state in which atoms of the host have joined or left their sites, which isn't counted, whether the host or a guest holds the further holes. It would lie under the less positive charges for a Fermi level below 1.11 eV. The state that is given lies 0.24 eV above it.", "Al_Ga–N_O(+5) has a state in which atoms of the host have joined or left their sites, which isn't counted, whether the host or a guest holds the further holes. It would lie under the less positive charges for a Fermi level below 0.84 eV. The state that is given lies 0.23 eV above it.", "N_O(+3) has another spin within 0.1 eV, so its spin is undecided.", "N_O(+5) has a state in which atoms of the host have joined or left their sites, which isn't counted, whether the host or a guest holds the further holes. It would lie under the less positive charges for a Fermi level below 1.03 eV.", "In HSE06 the host traps a hole by itself, 0.24 eV from the band's edge, so a further one that a defect holds no more than 0.05 eV deeper isn't counted."]}, "run_times": ["search of many r²SCAN relaxations, four at a time, in the small cell, 13 runs (80 atoms): 681 to 4,052 s each on 16 vCPUs (AMD EPYC, Intel Xeon).", "r²SCAN relaxation, in the main cell, 66 runs: 52 to 488 s each on 8 vCPUs (AMD EPYC, Intel Xeon).", "HSE06 band edges, in the primitive cell (10 atoms): 16 s on 32 vCPUs (AMD EPYC).", "r²SCAN band edges, in the primitive cell, 2 runs (10 atoms): 4 to 44 s each on 32 vCPUs (AMD EPYC).", "HSE06 relaxation, in the main cell, 40 runs: 7 to 42 s each on one H100.", "r²SCAN relaxation, in the large cell: 58 s on 32 vCPUs (AMD EPYC).", "r²SCAN relaxation, in the large cell, 6 runs: 6 to 11 s each on one H100.", "PBE0 relaxation, in the main cell, 7 runs: 6 to 9 s each on one H100.", "PBE0 band edges, in the primitive cell (10 atoms): 13 s on 32 vCPUs (AMD EPYC)."]}